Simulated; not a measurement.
{"formula": "Sr2GdRuO6", "space_group": "P2_1/c", "property": "surface energy and band edges", "of": {"face": "(0 1 0)", "termination": "O, with O at 0.20 Å and Sr at 1.13 Å beneath it as cut"}, "method": {"name": "r²SCAN on a slab, with HSE06 for the band edges that are marked so", "program": "dft", "known_error": "Magnets with a gap are untested, and on ten faces of other crystals ionisation energies were on average 0.8 eV too low in r²SCAN and 0.4 eV off in HSE06, and up to 1.7 and 1.1 too low."}, "notes": ["The slab was started in the crystal's magnetic order, and no other was tried at the face.", "The band edges are the crystal's own, and leave out the face's states in the gap.", "The moments are sizes, for each element's outermost atoms, however deep those lie. Each is within a sphere whose radius is about 0.4 of its atom's shortest bond, so a change in that bond at the face changes the value by that alone.", "The cut breaks 12.6 Sr–O (2.64 to 2.78 Å), 4.2 Gd–O (2.25 Å) and 4.2 Ru–O (1.96 Å) bonds per nm², besides 4.2 Sr–O (3.30 to 3.31 Å) contacts, for the two new faces together.", "The slab's atoms weren't shaken in DFT, so any distortion that orders the orbitals at the face may have been missed. In our tests with a U on six faces whose ions have a choice of orbitals, shaking lowered two surface energies, by 12 and 23%.", "The slab is bare and stoichiometric. A learned potential (PET-OMat, with Tb for Gd) chose its cut and starting positions, from which r²SCAN relaxed it, with its middle held. A reconstruction may have been missed.", "The remaining notes are on the crystal's structure and ground state.", "r²SCAN can choose the wrong magnetic order, or give one to a crystal that really has none."], "caution": "The crystal's structure or ground state is in some doubt; see the notes after the results.", "values": {"surface_energy_J_per_m2": 1.24, "ionisation_energy_eV": 5.43, "electron_affinity_eV": 4.35, "ionisation_energy_hse06_eV": 6.42, "electron_affinity_hse06_eV": 4.06, "gap_at_face_eV": 0.86, "filled_surface_states_above_valence_top_eV": 0.22, "tensile_surface_stress_averaged_over_directions_N_per_m": 0.4, "outer_atoms_move_out_from_slab_middle_A": {"O": -0.36}, "moment_within_spheres_of_topmost_atoms_μB": {"Ru": 1.37, "Gd": 6.73}, "their_moment_within_spheres_in_the_crystal_μB": {"Ru": 1.6, "Gd": 6.82}}, "structure": {"cell": {"a": 5.792, "b": 5.852, "c": 10.013, "beta": 124.9}, "sites": [["Sr", "4e", 0.2596, 0.0374, 0.7507], ["Gd", "2a", 0, 0, 0], ["Ru", "2d", 0.5, 0, 0.5], ["O", "4e", 0.1922, 0.0203, 0.2689], ["O", "4e", 0.2713, 0.6959, 0.0397], ["O", "4e", 0.3498, 0.23, 0.0422]], "relaxed_in": "r²SCAN", "starting_structure": "a calculated one from the Materials Project", "slab": {"atoms": 120, "thickness_A": 17.6, "surface_cell": {"a": 8.21, "b": 11.58, "gamma": 90.4}}}, "ground_state": {"method": "r²SCAN", "program": "dft", "energy_above_hull_meV_per_atom": 0, "magnetic_order": "antiferromagnetic"}, "notes_on_the_results": {"notes": ["The remaining notes are on the crystal's structure and ground state.", "In rougher runs, whose k-points may differ, another magnetic order lies only 1.9 meV per Gd or Ru atom above the one that is given, and has a gap in r²SCAN that is about 0.4 eV wider.", "Without a U, the gap in r²SCAN of a compound with moments on an open d shell can be several times too narrow.", "The ground state leaves out spin–orbit coupling, which is strong on Ru, and can change or remove the moments, and with them the order and any gap."]}, "run_times": {"this_property": ["The learned potential PET-OMat, first guess at the structure, which DFT may not use (40 atoms): 14 s on 4 vCPUs (AMD EPYC).", "The learned potential PET-OMat, screening and relaxations of candidate slabs, 4 runs: from 2.8 min (at most 96 atoms, 1 face) to 13 min (at most 200 atoms, 8 faces) on 16 vCPUs (AMD EPYC), summing to 24 min.", "r²SCAN single point, 9 runs (spin-polarised): from 19 s (40 atoms, 3×3×3 k-mesh) to 8.0 min (120 atoms, 16 k-points, cell with vacuum) on 16 vCPUs (AMD EPYC), summing to 26 min.", "r²SCAN relaxation in a fixed cell, 3 runs (80 atoms, 4 k-points, spin-polarised, cell with vacuum): from 1.7 min (6 steps) to 3.2 min (7 steps) on 16 vCPUs, summing to 7.8 min.", "r²SCAN single point (80 atoms, 16 k-points, spin-polarised, cell with vacuum): 9 s on one H100 GPU.", "r²SCAN single point, 3 runs (spin-polarised): from 19 s (40 atoms, 30 k-points) to 76 s (80 atoms, 6 k-points, cell with vacuum) on 16 vCPUs (AMD EPYC), summing to 2.4 min.", "r²SCAN single point, 2 runs (spin-polarised): 35 s (40 atoms, 30 k-points) and 3.6 min (80 atoms, 6 k-points, cell with vacuum) on 4 vCPUs.", "r²SCAN relaxation in a fixed cell, 3 runs (120 atoms, spin-polarised, cell with vacuum): from 4.0 min (4 k-points, 5 steps) to 6.7 min (9 k-points, 6 steps) on 16 vCPUs (AMD EPYC), summing to 15 min.", "r²SCAN single point with band energies, 4 runs (spin-polarised): from 20 s (40 atoms, 16 k-points, bands at 1 k-point) to 12 min (120 atoms, 12 k-points, bands at 17 k-points, cell with vacuum) on 16 vCPUs (AMD EPYC), summing to 29 min.", "HSE06 single point with band energies (40 atoms, 16 k-points, bands at 1 k-point, spin-polarised): 51 s on 32 vCPUs (AMD EPYC).", "HSE06 single point, 3 runs (80 atoms, 4 k-points, spin-polarised, cell with vacuum): 4.8 to 6.6 min each on 16 vCPUs (AMD EPYC), summing to 17 min.", "Together these used 33 vCPU-hours and 9 s of an H100.", "These runs were for 3 cuts of its faces together."]}}